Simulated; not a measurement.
{"formula": "RbYSeS", "space_group": "P6_3mc", "property": "orbital make-up of the electronic states", "method": {"name": "r²SCAN+rVV10, with Löwdin's projections of the states", "program": "our DFT code", "known_error": "In our tests on 61 crystals, our DFT code and VASP agreed within 0.05 eV on a centre and 1 point on a share nine times in ten, but another choice of orbitals often changes a share by 10 to 60% of itself, and typically moves a centre by 0.1 eV, or by 0.3 for an early metal's d and 0.7 for a metal's p."}, "notes": ["Our DFT code projects the states on free atoms' orbitals, made orthogonal by Löwdin's method, and our own script averages over energy, so counts and shares are approximate.", "A shell's centre is the mean energy of the middle 80% of its filled states, over all its element's atoms, and its marks are the means around their 10% and 90% points. Its count includes its share of the bonds, so a formally empty shell has one too.", "Energies are from the valence-band top, and states are counted down to −17 eV. A shell may have gaps between its marks, so its centre is a mean and needn't be a level. Weight in a distant band can pull a mark far out, and the centre too.", "The shares of the highest filled and the lowest empty state are means over any states that are degenerate with them. Those within 0.3 eV can differ, since a flatter band nearby can outweigh that state.", "The rest of the states lies in shells that aren't named, such as most elements' outer s, or in no orbital, as between the atoms. Most metals' empty p shells aren't projected on, so their neighbours' counts and shares take in part of that weight.", "The d shell of Y is wide enough to take in part of the neighbours' states, so its weight in the filled states can be too high.", "These states are calculated without spin–orbit coupling, which would split Rb 4p and Se 4p.", "The remaining notes are on the crystal's structure and ground state.", "The gap in r²SCAN+rVV10 is typically 20 to 30% too narrow, by our tests."], "structure": {"cell": {"a": 4.115, "c": 15.536}, "sites": [["Rb", "2b", "1/3", "2/3", 0], ["Y", "2a", 0, 0, 0.2422], ["Se", "2b", "1/3", "2/3", 0.3456], ["S", "2b", "1/3", "2/3", 0.6497]], "relaxed_in": "r²SCAN+rVV10", "starting_structure": "a calculated one from the Open Quantum Materials Database"}, "values": {"filled_shells": {"Rb 4p": {"electrons_per_atom": 6.0, "centre_eV": -10.39, "lower_mark_eV": -11.0, "upper_mark_eV": -10.2}, "Y 4d": {"electrons_per_atom": 1.7, "centre_eV": null, "lower_mark_eV": null, "upper_mark_eV": -1.0}, "Se 4p": {"electrons_per_atom": 4.9, "centre_eV": -1.29, "lower_mark_eV": -2.5, "upper_mark_eV": -0.5}, "S 3p": {"electrons_per_atom": 5.0, "centre_eV": -1.74, "lower_mark_eV": -2.7, "upper_mark_eV": -0.7}}, "shares_within_0.3_eV_of_the_valence_band_top_percent": {"Se 4p": 64, "S 3p": 29, "Y 4d": 4, "the rest": 2}, "shares_within_0.3_eV_of_the_conduction_band_bottom_percent": {"Y 4d": 73, "S 3p": 4, "Se 4p": 3, "the rest": 19}, "shares_of_the_highest_filled_state_percent": {"Se 4p": 66, "S 3p": 31, "Y 4d": 2, "the rest": 1}, "shares_of_the_lowest_empty_state_percent": {"Y 4d": 73, "S 3p": 4, "Se 4p": 2, "the rest": 21}}, "ground_state": {"method": "r²SCAN+rVV10", "program": "our DFT code", "energy_above_hull_meV_per_atom": 7, "magnetic_order": "none"}, "notes_on_the_results": {"notes": ["Part of Y 4d lies far down, among the s bands, which pull its lower mark down to −11.1 eV, and can pull its centre too, which comes out at −2.72 eV, so neither is given as a value.", "The highest energy at which Rb 4p holds most of the states is −9.92 eV, and the next band begins 6.70 eV above that."]}, "run_times": {"this_property": ["Our DFT code, r²SCAN+rVV10 single point with density of states (8 atoms, 147 k-points, 1,024-point k-mesh for the density of states): 35 s on 16 vCPUs (Intel Xeon)."]}}